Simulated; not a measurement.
{"formula": "Ca3SnH2", "space_group": "Cmcm", "property": "large polarons", "method": {"name": "r²SCAN, by Fröhlich's model and Feynman's solution of it, from the band masses, the Born charges and the vibrations at Γ", "program": "dft", "known_error": "In our tests on six simple semiconductors and halides, the electrons' coupling lay within 20% of the value that follows from measurements in five (listed by Devreese, arXiv:cond-mat/0004497) and was half of it in CuCl (whose measured phonon we took from memory), and holes, edges of d or f bands and compounds of Pb, Bi or Po weren't tested."}, "notes": ["Spin–orbit coupling is left out. Where an edge is made of the levels of Sn, other than s levels, it can change that carrier's mass severalfold, and the other values change with the mass.", "Masses are in electron masses, at the polar phonons' energy from each band edge, and α is the Fröhlich coupling. The model leaves out short-range forces, which can trap a carrier whatever its α."], "caution": "Some of these results are doubtful; see the notes after them.", "structure": {"cell": {"a": 8.852, "b": 11.364, "c": 5.233}, "sites": [["Ca", "4c", 0, 0.1094, 0.25], ["Ca", "8g", 0.2027, 0.3891, 0.25], ["Sn", "4c", 0, 0.6932, 0.25], ["H", "8e", 0.1516, 0, 0]], "relaxed_in": "r²SCAN", "starting_structure": "a measured one from the Crystallography Open Database"}, "values": {"electron_frohlich_coupling": 0.637, "electron_polaron_binding_meV": 19, "electron_polaron_mass_m_e": 0.33, "hole_frohlich_coupling": 0.83, "hole_polaron_binding_meV": 24, "hole_polaron_mass_m_e": 0.54, "mean_longitudinal_polar_phonon_meV": 29}, "ground_state": {"method": "r²SCAN", "program": "dft", "energy_above_hull_meV_per_atom": 0, "magnetic_order": "none"}, "notes_on_the_results": {"notes": ["ε∞ is 11.38 and ε₀ is 23.0, and 1/ε∞ − 1/ε₀, as a mean over directions, is 0.0441. The longitudinal polar modes that screen most lie between 14 and 128 meV. One mean stands for them only roughly.", "Electrons, at Γ: the conductivity mass is 0.29, and α uses ⟨√m⟩² = 0.35. Summed over the polar modes, α is 0.64, and with a mean phonon of 29 meV the length √(ħ/2mω) is 19.5 Å. The polaron is bound by 18.5 meV, and its mass is 0.33. With the band's anisotropy, the coupling is taken to add to the polaron's mass as α = 0.76 would in a round band. By direction and band, the masses run from about 0.14 to 0.69 or more, so one mass stands for them only roughly.", "Holes, at Γ: the conductivity mass is 0.43, and α uses ⟨√m⟩² = 0.64. Summed over the polar modes, α is 0.83, and with a mean phonon of 29 meV the length √(ħ/2mω) is 14.3 Å. The polaron is bound by 24.5 meV, and its mass is 0.54. With the band's anisotropy, the coupling is taken to add to the polaron's mass as α = 1.28 would in a round band. By direction and band, the masses run from about 0.16 to 2.1 or more, so one mass stands for them only roughly.", "With so narrow a calculated gap, ε∞ and a light band's mass can be far off, and the polarons' values with them.", "The remaining notes are on the crystal's structure and ground state.", "In r²SCAN, a gap as narrow as this crystal's is often half the real one, or less."]}, "run_times": {"this_property": ["r²SCAN DFPT Γ-point phonons, permittivity and Born charges with their ground state (12 atoms, 175 k-points, further k-points of its own for the field's response): 7 s on one H100 GPU.", "r²SCAN single point with band energies (12 atoms, 90 k-points, bands at 56 k-points): 8 s on 16 vCPUs (Intel Xeon).", "Together these used 2.1 vCPU-minutes and 7 s of an H100."]}}